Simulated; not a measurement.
{"material": "amorphous Sn₇₈Zn₂₂ oxide", "family": "amorphous oxide semiconductors", "design": {"base": "Sn", "second": "Zn", "second_percent": 22, "third": null, "third_percent": 0, "fourth": null, "fourth_percent": 0}, "nominal_atomic_percent": {"O": 64.03, "Sn": 28.06, "Zn": 7.91}, "method": "The learned potential PET-MAD-S 1.6 cooled 6 melts of about 100 atoms (starting temperature 3200 to 3600 K) at 71 to 80 K/ps, with its pressure corrected to DFT's, to 45% of their starting temperature, and then to 300 K in a few ps. r²SCAN+rVV10 then relaxed each glass's atoms and volume at 0 K. Springs kept the hot anions from pairing. So fast a quench leaves more disorder than a real glass has, and the composition may really crystallise or unmix. VASP then calculated the cells in r²SCAN+rVV10 at one k-point, without spin. A cell counts as relaxed if no force is over 0.15 eV/Å. A learned potential proposes how the ions follow a strain or a field, and directions in which it slides are pinned. That can leave one cell's modulus a fifth too high. The moduli are Voigt's averages, an upper bound. Neighbours are counted within 1.32 times the cation's usual distance to its three nearest anions, and their means are over the cations. The mean bond length averages each kind of bond's median. The formation energy is from the elements' crystals and molecules, whose runs had their own cutoff and k-meshes, with no correction. The electrons' responses are plain r²SCAN's. ε∞ is from our DFT code, by perturbation theory on a 3×3×3 mesh, with the cells as VASP had relaxed them. The ions' part of κ is VASP's, with Born charges from a finite field at one k-point. The spectrum is VASP's, of independent electrons on a 3×3×3 mesh, with the empty bands raised by HSE06's shift. Tauc's line is fitted where α is 30,000 to 200,000 per cm, and no gap is given where it ends well below the cells' lowest transitions. The index is at 633 nm, from our DFT code's ε∞, with that spectrum's dispersion.", "check_against_measurements": {"summary": "Against measurements on dense films and bulk glasses of oxides and oxynitrides, this method's mean error, and its root-mean-square error in a change, were: density 1% low and 5% (45 cases); Young's modulus 18% low and 21% (29 cases); index 1% high and 3% (34 cases); dielectric constant κ 3% low and 37% (76 cases); Tauc gap 13% low and 23% (31 cases, and 1 with no value). Over amorphous materials of all sorts, they were 1% high and 2% for 50 bond lengths, and 1% high and 13% for 53 coordination numbers. No formation energy or thermal conductivity was compared. Those cases had ε∞ from VASP's finite field at one k-point, so the index and κ with our DFT code's ε∞ haven't been compared with measurements.", "properties": {"density": {"bar": "met", "least_change_taken_as_resolved": "12%"}, "Young's modulus": {"bar": "missed, with an error in a change of 21% (23% among films), against a bar of 11% and 64% for predicting no change", "least_change_taken_as_resolved": "26%"}, "refractive index": {"bar": "missed, with an error in a change of 4.1% among films, against a bar of 3.5% and 19% for predicting no change", "least_change_taken_as_resolved": "7%"}, "dielectric constant κ": {"bar": "missed, with an error in a change of 37% (45% among films), against a bar of 15% and 90% for predicting no change", "least_change_taken_as_resolved": "57%"}, "mean bond length": {"bar": "missed, with an error in a change of 2.7% among films, against a bar of 2% and 22% for predicting no change", "least_change_taken_as_resolved": "4%"}, "mean coordination number": {"bar": "missed, with an error in a change of 13% (15% among films), against a bar of 10% and 69% for predicting no change", "least_change_taken_as_resolved": "17%"}}}, "density_g_per_cm3": {"mean": 6.399, "standard_error": 0.051, "cells": 6}, "youngs_modulus_gpa": {"mean": 122.482, "standard_error": 2.269, "cells": 6}, "refractive_index": {"mean": 2.119, "standard_error": 0.016, "cells": 4}, "static_dielectric_constant": {"mean": 14.301, "standard_error": 0.663, "cells": 4}, "mean_coordination": {"mean": 5.56, "standard_error": 0.031, "cells": 6}, "mean_bond_length_angstrom": {"mean": 2.055, "standard_error": 0.005, "cells": 6}, "formation_energy_ev_per_atom": {"mean": -1.714, "standard_error": 0.005, "cells": 6}, "reuss_lower_bound_on_youngs_modulus_gpa": 114.301, "neighbours": {"O": {"Sn": {"number": 2.531, "median_distance_angstrom": 2.063}, "Zn": {"number": 0.596, "median_distance_angstrom": 2.023}}, "Sn": {"O": {"number": 5.786, "median_distance_angstrom": 2.063}}, "Zn": {"O": {"number": 4.771, "median_distance_angstrom": 2.023}}}, "notes_on_the_results": {"remarks": ["HSE06's highest filled and lowest empty levels at Γ, which may be a defect's, lie 2.11, 2.44, 2.10, 2.39 eV apart in the cells. It puts the six levels on each side of the gap 1.16 eV further apart, on average, than r²SCAN does.", "No Tauc gap is given, since the fitted line ends below the cells' lowest transitions.", "The cells' own indices are 2.156, 2.100, 2.136, 2.084, and those cells' mean density is 6.362 g/cm³."]}, "run_times": ["melt and quench on the learned potential PET-MAD-S 1.6, 3 runs (100 atoms): 2,431 to 4,134 s each on 16 vCPUs (Intel Xeon).", "r²SCAN response to a field in our DFT code, 4 runs (100 atoms): 27 to 37 s each on one H100."]}